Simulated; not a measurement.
{"formula": "PbCdF6", "space_group": "R-3", "property": "refractive index and optical absorption", "method": {"name": "r²SCAN by independent particles, moved to HSE06's gap, without excitons, local fields, phonons or spin–orbit coupling", "program": "dft", "known_error": "In our tests on 54 crystals with direct gaps over 1.2 eV, it missed the refractive index measured below the gap by 3% on average, while Abbe numbers were about a quarter too high, and absorption near the edge was often only half the measured."}, "notes": ["If p, d or f levels of Pb form a band edge, spin–orbit coupling mixes them, which can brighten a weak or forbidden transition, though not one that parity forbids.", "The onsets rest on HSE06's gap, which is too narrow in such halides, and leave out excitons, which lower a real edge and so take back part of that error. In our tests on five, that gap lay from 1.5 eV under the measured edge of absorption to 0.3 above it.", "The remaining notes are on the crystal's structure and ground state.", "The gap of a halide in r²SCAN is typically 25 to 35% too narrow, by our tests."], "values": {"refractive_index_at_long_wavelengths": 1.57, "electronic_permittivity": 2.47, "refractive_index_at_589_nm": 1.59, "refractive_index_at_589_nm_by_polarisation": {"across c": 1.59, "along c": 1.6}, "birefringence_at_long_wavelengths": 0.014, "birefringence_at_589_nm": 0.015, "abbe_number": 35, "onset_of_direct_absorption_at_1_per_μm_eV": 4.83, "onset_above_band_gap_eV": 0.53, "onset_of_direct_absorption_at_10_per_μm_eV": 5.37, "direct_absorption_at_589_nm_per_μm": 0, "efficiency_of_an_ideal_solar_cell_0.5_μm_thick_by_direct_absorption_percent": 0.0}, "structure": {"cell": {"a": 5.315, "c": 15.34}, "sites": [["Pb", "3a", 0, 0, 0], ["Cd", "3b", 0, 0, 0.5], ["F", "18f", 0.0114, 0.3215, 0.0796]], "relaxed_in": "r²SCAN", "starting_structure": "a calculated one from the Materials Project"}, "ground_state": {"method": "r²SCAN", "program": "dft", "energy_above_hull_meV_per_atom": 0, "magnetic_order": "none"}, "notes_on_the_results": {"notes": ["Every transition is moved up by 1.24 eV, which makes the least direct gap 4.30 eV, as in HSE06. That is also its band gap.", "The transition across r²SCAN's least direct gap, at Γ, is forbidden or nearly so: its Kane energy 2|p|²/m is under 0.01 eV. The first transition at that point whose mean Kane energy is 1 eV or more lies 0.74 eV higher.", "Direct absorption that is under 1 per μm, but can still matter in a thick piece, begins at the least direct gap of 4.30 eV.", "The polarisations' onsets lie close together: their spread, from where one reaches 1 per μm to where all do, is 0.02 eV.", "Up to 11 eV, the mean ε₂, smoothed by 0.1 eV, has peaks of 2.5 at 6.0 eV, 1.6 at 7.7 eV and 1.4 at 10.0 eV."]}, "run_times": {"this_property": ["HSE06 single point with band energies (8 atoms, 50 k-points, bands at 2 k-points): 6 s on 16 vCPUs (AMD EPYC).", "r²SCAN single point with independent-particle optics (8 atoms, 162 k-points, 81-point k-mesh for the optics, 65 bands, k·p interpolation between the k-points): 44 s on 4 vCPUs (Intel Xeon).", "r²SCAN single point with independent-particle optics (8 atoms, 162 k-points, 1 k-point for the optics, 14 empty bands): 15 s on 4 vCPUs (Intel Xeon).", "Together these used 5.5 vCPU-minutes."]}}